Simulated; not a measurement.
{"formula": "CdFe2O4", "space_group": "Fd-3m", "property": "the gap and the moments in HISS, a hybrid with two range separations", "method": {"name": "a middle-range hybrid, starting from the crystal as relaxed in r²SCAN+U (U = 2.5 eV on Fe)", "program": "dft", "run_in": "HISS", "in_general": "HISS has exact exchange only at middle range (Lucero et al., 2012). Spin–orbit coupling and zero-point motion are left out. Allowing for those, in our tests it usually beat HSE06 in main-group semiconductors above 1.5 eV (tetrahedral ones mostly within 0.3), copper and silver halides, and wide-gap ionic crystals, though there it stays too narrow. Narrower gaps were too wide, and transition-metal oxides' by up to 3 eV. The DFT code gives the levels and the moments, and our own scripts find the band edges among them.", "caveats": ["The authors of HISS fitted its three parameters partly to the band gaps of a small set of solids, and this crystal may have been among them."]}, "notes": ["The DFT code calculated the crystal as relaxed in r²SCAN+U, with no atom moved and in its magnetic order, in HISS, which has exact exchange only at middle range, on PBE: at most 36%, where two electrons are 0.8 Å apart, and none where they meet or are far apart."], "values": {"band_gap_by_HISS_in_eV": 4.37, "excess_of_the_least_direct_gap_over_the_band_gap_by_HISS_in_eV": 0.04}, "structure": {"origin_choice": 2, "cell": {"a": 8.733}, "sites": [["Cd", "8a", 0.125, 0.125, 0.125], ["Fe", "16d", 0.5, 0.5, 0.5], ["O", "32e", 0.2673, 0.2673, 0.2673]], "relaxed_in": "r²SCAN+U (U = 2.5 eV on Fe)", "starting_structure": "a calculated one from the Materials Project"}, "notes_on_the_results": {"notes": ["Band gap (HISS): 4.37 eV, indirect. The least direct gap is 4.41 eV. That is in the zone of the magnetic cell, which is twice as large as the crystal's primitive cell and folds its bands. r²SCAN+U's own gap is 2.40 eV, and its least direct gap is 2.45 eV.", "Moments in HISS: Fe 4.13 (4.02 before) μB, with a net moment of 0.00 μB per formula unit."]}, "run_times": {"this_calculation": ["HISS single point with band energies (28 atoms, 32 k-points, bands at 3 k-points, spin-polarised): 8.4 min on 16 vCPUs (Intel Xeon)."]}}